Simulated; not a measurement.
{"formula": "KNa2TiCl6", "space_group": "P1", "property": "magnetic ordering temperature, exchange couplings and magnons", "method": {"name": "r²SCAN+U+rVV10 (U = 1.4 eV on Ti) fit to collinear orders' energies, with a classical Monte Carlo", "program": "The DFT code and UppASD 6.0.2", "known_error": "On oxides and fluorides with a U it was mostly too low, and came within a quarter of the measured ordering temperature for 7 of 9 in our first test but only 1 of 11 in a second, where it gave 0.1 to 2 times the measured one, and it was far too high for a ferromagnetic iodide."}, "notes": ["These values belong to the calculated collinear order, which may well not be the real one, and another order would have others.", "The couplings are from the energies of collinear orders, with the relaxed crystal held. 18 runs were made, in cells of up to 40 atoms. The k-meshes have 12 to 24 points.", "The model leaves out anisotropy, which can hold a collinear order against a small gain.", "The Curie–Weiss temperature is much rougher than an ordering temperature, and can have the wrong sign where couplings compete.", "A coupling's neighbours are the number of such pairs that an atom of its first site has, on average.", "With the same couplings, quantum spins S would have mean-field and Curie–Weiss temperatures (S + 1)/S times as large as these classical ones.", "With a U the couplings and magnons may still be too strong. Classical spins order too low, which can hide that in the temperature.", "The remaining notes are on the crystal's structure and ground state.", "In our tests on five chlorides and bromides, the gap in r²SCAN with a U was up to 1.5 eV too narrow.", "r²SCAN+U+rVV10 can choose the wrong magnetic order, or give one to a crystal that really has none.", "A U can give moments to a compound with one d electron that really has none, as it does the metal SrVO₃, and VO₂, whose ions really pair.", "With a U, an order of the d orbitals can distort a crystal far more than it really does."], "caution": "The crystal's structure or ground state is in some doubt; see the notes after the results.", "structure": {"cell": {"a": 6.842, "b": 6.883, "c": 7.388, "alpha": 90.4, "beta": 117.41, "gamma": 119.49}, "sites": [["K", "1a", 0, 0, 0], ["Na", "1a", 0.5809, 0.2911, 0.8691], ["Na", "1a", 0.6161, 0.812, 0.42], ["Ti", "1a", 0.9723, 0.4858, 0.4523], ["Cl", "1a", 0.1062, 0.2599, 0.6708], ["Cl", "1a", 0.1061, 0.4404, 0.21], ["Cl", "1a", 0.4168, 0.8552, 0.6673], ["Cl", "1a", 0.5471, 0.1116, 0.2083], ["Cl", "1a", 0.7772, 0.6671, 0.2102], ["Cl", "1a", 0.8196, 0.5654, 0.6683]], "relaxed_in": "r²SCAN+U+rVV10 (U = 1.4 eV on Ti)", "starting_structure": "a calculated one from the Alexandria database"}, "values": {"curie_temperature_K": null, "mean_field_temperature_K": null, "curie_weiss_temperature_K": 0.62, "model_keeps_the_order": false, "magnon_bandwidth_meV": null, "mean_spins_with_what_they_induce_μB": {"Ti": 1.0}, "chief_couplings": [{"pair": "Ti–Ti", "distance_Å": 6.84, "neighbours": 2, "J_meV": 0.03}, {"pair": "Ti–Ti", "distance_Å": 6.88, "neighbours": 2, "J_meV": 0.04}, {"pair": "Ti–Ti", "distance_Å": 6.92, "neighbours": 2, "J_meV": -0.03}, {"pair": "Ti–Ti", "distance_Å": 7.39, "neighbours": 2, "J_meV": 0.0}, {"pair": "Ti–Ti", "distance_Å": 7.41, "neighbours": 2, "J_meV": 0.01}, {"pair": "Ti–Ti", "distance_Å": 7.43, "neighbours": 2, "J_meV": 0.03}]}, "ground_state": {"method": "r²SCAN+U+rVV10", "program": "dft", "energy_above_hull_meV_per_atom": 32, "magnetic_order": "ferromagnetic", "kind_of_order_is_decided_in_this_method": false}, "notes_on_the_results": {"notes": ["They are fitted to E = −Σ J e·e over pairs of unit vectors, so a positive J favours parallel spins. There are 6 couplings, out to 7.4 Å, which take in those of longer bonds. The fit misses the energies by 0.00 meV per spin, where those energies span 0.21 meV per spin.", "All of one atom's couplings add up to: Ti +0.16 meV.", "Cooled in UppASD, the model ends in a spiral with a period of about 22 Å, 0.01 meV per spin below this order. That gain is 9.3% of the cooled state's energy. In that state the Ti–Ti pairs at 6.84 Å that are parallel in this order have a mean cosine of +0.42, and the Ti–Ti pairs at 6.92 Å that are parallel in this order have a mean cosine of −0.27.", "In a classical Monte Carlo (UppASD) the cooled state orders at 0.40 K, against 0.68 K in mean field. Since that state isn't the collinear order that was calculated, neither of its temperatures is given as a value.", "The remaining notes are on the crystal's structure and ground state.", "The crystal's relaxation began in space group R3 with 10 atoms in the primitive cell, and didn't keep that symmetry.", "The magnetic order is undecided, since the lowest states are too close to rank with confidence.", "The gap depends on the order: in r²SCAN+U+rVV10 and on the same k-points, another state, with opposed spins and no net moment, has a gap that is 0.08 eV wider."]}, "run_times": {"this_property": ["r²SCAN+U+rVV10 single point, 18 runs (spin-polarised): from 10 s (20 atoms, 18 k-points) to 50 s (40 atoms, 12 k-points) on 16 vCPUs, summing to 7.9 min.", "UppASD, classical Heisenberg Monte Carlo temperature scan with the model's ground state (1 spin and 6 couplings per cell, supercells of some thousands of spins): 25 s on 16 vCPUs (Intel Xeon).", "Together these used 2.2 vCPU-hours."]}}